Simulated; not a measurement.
{"property": "capture of carriers at a defect's level", "host": "monoclinic HfO₂", "formula": "HfO2", "space_group": "P2_1/c", "defect": "Al on a site of Hf next to an interstitial F", "symbol": "Al_Hf–F_i", "level": "(-1/-2)", "series": ["Capture at the levels of Al_Hf–F_i in monoclinic HfO₂", "Capture at the (-1/-2) level of Al_Hf in monoclinic HfO₂, alone and with a neighbouring defect", "Capture at the (-1/-2) level of F_i in monoclinic HfO₂, alone and with a neighbouring defect"], "method": "Every value is calculated by DFT, and not measured, in our plane-wave PAW DFT code. Each is under its method's name: the screened hybrid HSE06; DD-r²SCAN, which is r²SCAN with a share of 1/ε∞ = 0.22 of unscreened exact exchange; the middle-range hybrid HISS; or plain r²SCAN, whose gap is too narrow. The cell has 144 sites, on r²SCAN's lattice, with one mean-value k-point and smooth cutoffs centred on 510 eV (HSE06 and HISS) and 570 eV (DD-r²SCAN and r²SCAN). Each charge's start came from a search of many sites, shapes and spins in r²SCAN and HSE06, on an earlier build. HSE06 relaxed those starts. To find two states that a downhill path joins, one charge's structure is then given the other charge and relaxed. Each method relaxed both states at those spins, and followed each along the line through the minima, with closed shells kept unpolarised. Lower electronic states were searched for at both minima's structures, and not at the other points. The points take a looser SCF tolerance than the default, which moved a test's energy by under 0.2 meV. Where the carrier leaves its orbital on the defect, the difference of the two curves is extended as a straight line. Levels have Kumagai and Oba's correction (Phys. Rev. B 89, 195205), and count from that method's own band edges. The ions beyond the cell are added, as a second vibration that a point charge displaces, to the relaxation energies, Huang–Rhys factors, light, barriers and cross-sections. Cross-sections follow Alkauskas, Yan and Van de Walle (Phys. Rev. B 90, 075202), on each method's anharmonic curves. All take HSE06's electron–phonon coupling with the bands within 26 meV of the edge, uncorrected for the cell's charge, and a point charge's Sommerfeld factor at HSE06's harmonic mean mass. That analysis is by our own code. There is no spin–orbit coupling, dispersion term, vibrational entropy or narrowing of the gap by vibrations.", "lab_check": {"result": "This kind missed most of the marks that were set before it was compared with measurements. Only its levels passed. The figures are HSE06's, mostly for Si, Ge and GaN, and no gate oxide or silicon nitride was checked.", "levels": "Passed in HSE06 and DD-r²SCAN, and missed in the other two. 55 of 57 were found, and missed by 0.13 eV on average (10% of the gap), and by up to 0.67. DD-r²SCAN's missed by 0.13, HISS's by 0.18 and r²SCAN's by 0.28. Differences within a host missed by 0.14 eV, which is 90% of their mean size, though those over 0.2 eV had the right sign in 93% of pairs. The only three in oxides (Ga₂O₃ and ZnO) were all about 0.4 eV too shallow (34 to 71% of their depth). HSE06's gaps of GaN and AlN are 8% too narrow, and the other hybrids' 5 to 16% too wide. Oxides' gaps may be further off.", "relaxation_energies": "Missed. 20 were too large by 0.17 eV on average (53% of the measured mean), as an offset and not a factor, and the other hybrids' were larger still. In GaN about 0.07 eV of that comes from how the measured ones are defined. Changes within a host were good to 28%, and those over 0.1 eV had the right sign in 96% of pairs. Ten phonon energies were 37% too low, largely as they leave out the ions beyond the cell.", "light": "Missed. All 16 energies were too low, by 0.45 eV on average (17%; DD-r²SCAN's missed by 12% and HISS's by 11%) and by up to 1.3 in ZnO, though changes over 0.2 eV within a host all had the right sign. Ten widths in GaN were within 11% on average, but their order was unreliable.", "cross_sections": "Missed badly. 30 of 44 got a value. The 16 that release under three times their relaxation energy were off by a median factor of 10, and by up to 10⁵. The other 14 were off by a median factor of about 6,000, and by up to 10¹⁰ or more, nearly all too low, as were all 7 at attractive centres.", "barriers": "Missed. The cross-sections' own had a value for only 11, which missed by 0.02 eV on average, or as much as their size. Of the 16 classical barriers on the curves, 8 were under 0.1 eV, and the rest were 0.12 to 2.3 eV. So a high barrier or a small cross-section here doesn't show that the real capture is slow."}, "known_error": "A random sample, of 69 levels of 25 defects, was repeated in HSE06 in a cell about twice as large, at one k-point. In gaps over 2 eV the levels moved by 0.3% of the gap on average, the relaxation energies by 1.5% of their mean and the barriers by 5% of theirs. In narrower gaps those were 1.3%, 7% and 27%, the last mostly in a few cases. Cross-sections typically moved under twofold, but at worst by over 10⁵ (in Ge). By the later, fuller set of those repeats, about one in nine distances between the minima, and one in seven Huang–Rhys factors, moved by 10% or more. Searching 26 crossings in all coordinates changed their barriers by about 20% of their mean, and lowered 5 by over 0.1 eV. In a small cell, VASP's HSE06 repeated 172 sums of the two relaxation energies to 0.3% of their mean in the wider gaps, and to 0.5% in the narrower. In one more it ended in another electronic state, and was 55% higher. A barrier that rests on an extended curve is rough. Searching 61 defects again, with three times the random moves, found a lower state at 7 of their 183 stable charges (4%).", "definitions": "Q is the mass-weighted distance along the straight line from the higher charge's minimum (x = 0) to the lower's (x = 1). A charge's relaxation energy is its energy at the other's structure above its own minimum. Its phonon energy is from the cell's curvature along Q about that minimum, and its Huang–Rhys factor counts the phonons in its relaxation. A barrier on the curves is the least classical energy at which the two states meet, with the carrier at its band's edge. Tunnelling or a crossing off the line can make a real activation energy far lower, and a repulsive centre's field adds to it. Marcus's is (released − λ)²/4λ, for the mean relaxation energy λ, where the two are within twofold. A capture is inverted if it releases more than the final charge's relaxation energy. Light's energies are vertical ones, between the level and that band's edge. They're given where they lie in the gap and both charges keep the carrier on the defect, and don't show that it glows. A width is at half height, for a Gaussian. It takes one vibration along the line for all those in the cell, and so is narrower than they would give wherever soft and stiff ones both take part. A cross-section is for direct capture by many phonons alone, into one final structure, and is the coefficient over √(3kT/m), with the density-of-states mass. It leaves out capture through excited or hydrogen-like states, other vibrations, Auger capture and light, so a real one can be far larger. The carrier is taken to be in its band, though many oxides trap holes by themselves. A host's atom between the sites, with an empty site beside it, has sometimes just swung aside by about 1 Å, with its bonds whole. A small v is a vacancy.", "notes_with_values_in_HSE06_unless_they_name_another_method": ["In this host HSE06 traps a hole with no defect, about 0.11 eV from its band's edge. So a defect binds one only by as much as its level is deeper than that.", "Some of these results are doubtful; see the notes after them."], "band_gap_eV": {"HSE06": 5.72, "DD-r²SCAN": 6.58, "HISS": 6.58, "r²SCAN": 4.59}, "level_above_valence_band_eV": {"HSE06": 1.83, "DD-r²SCAN": 2.29, "HISS": 2.33, "r²SCAN": 1.13}, "distance_between_the_minima_u½Å": {"HSE06": 3.53, "DD-r²SCAN": 3.59, "HISS": 3.65, "r²SCAN": 3.35}, "longest_move_of_an_atom_Å": {"HSE06": 0.22, "DD-r²SCAN": 0.21, "HISS": 0.21, "r²SCAN": 0.21}, "part_of_each_relaxation_energy_from_ions_beyond_the_cell_eV": 0.28, "states": [{"charge": -1, "net_spin_μB": 1, "structure_in_HSE06": "One O lies between the sites, with 5 O at 2.07 to 2.69 Å, 3 Hf at 2.20 to 2.24 Å and 1 F at 2.37 Å. One F lies between the sites, with 3 Hf at 2.12 to 2.66 Å, 6 O at 2.37 to 2.67 Å and 1 Al at 2.64 Å. One Al lies 0.31 Å from a 7-fold site of Hf, with 5 O at 1.83 to 2.13 Å. A 3-fold site of O is empty, 1.48 Å from the O, 1.09 Å from the F and 2.39 Å from the Al.", "relaxation_is_a_rough_one_from_an_extended_curve_in": "r²SCAN", "relaxation_energy_eV": {"HSE06": 1.42, "DD-r²SCAN": 1.51, "HISS": 1.61, "r²SCAN": 1.15}, "phonon_energy_meV": {"HSE06": 29, "DD-r²SCAN": 29, "HISS": 30, "r²SCAN": 28}, "Huang_Rhys_factor": {"HSE06": 42.0, "DD-r²SCAN": 45.0, "HISS": 48.0, "r²SCAN": 34.0}}, {"charge": -2, "net_spin_μB": 0, "structure_in_HSE06": "One O lies between the sites, with 3 Hf at 2.03 to 2.30 Å, 1 F at 2.38 Å and 3 O at 2.41 to 2.61 Å. One F lies between the sites, with 3 Hf at 2.13 to 2.50 Å, 7 O at 2.37 to 2.75 Å and 1 Al at 2.68 Å. One Al lies 0.32 Å from a 7-fold site of Hf, with 5 O at 1.83 to 2.13 Å. A 3-fold site of O is empty, 1.29 Å from the O, 1.24 Å from the F and 2.41 Å from the Al.", "relaxation_energy_eV": {"HSE06": 1.76, "DD-r²SCAN": 1.8, "HISS": 1.88, "r²SCAN": 1.57}, "phonon_energy_meV": {"HSE06": 31, "DD-r²SCAN": 32, "HISS": 32, "r²SCAN": 31}, "Huang_Rhys_factor": {"HSE06": 51.0, "DD-r²SCAN": 52.0, "HISS": 54.0, "r²SCAN": 45.0}}], "electron_capture": {"reaction": "Al_Hf–F_i(-1) + e⁻ → Al_Hf–F_i(-2)", "centre": "repulsive", "energy_released_eV": {"HSE06": 3.89, "DD-r²SCAN": 4.29, "HISS": 4.24, "r²SCAN": 3.46}, "Marcus's_barrier_eV": {"HSE06": 0.82, "DD-r²SCAN": 1.05, "HISS": 0.89, "r²SCAN": 0.81}, "emitted_light_eV": {"HSE06": 2.12, "DD-r²SCAN": 2.48, "HISS": 2.36, "r²SCAN": 1.89}, "its_width_at_0_K_eV": {"HSE06": 0.64, "DD-r²SCAN": 0.65, "HISS": 0.66, "r²SCAN": 0.61}, "absorbed_light_that_frees_the_carrier_eV": {"HSE06": 5.31, "DD-r²SCAN": 5.79, "HISS": 5.85}, "direct_multiphonon_cross_section_at_300_K_cm²": {"HSE06": 4.5e-24, "DD-r²SCAN": "under 1e-24", "HISS": "under 1e-24", "r²SCAN": 3e-23}, "in_HSE06": {"coupling_eV_per_u½Å": 0.0066, "coupling_taken_at": "Al_Hf–F_i(-2)", "Sommerfeld_factor_at_300_K": 0.009, "coefficient_at_300_K_cm³_per_s": 4.2e-17, "cross_section_cm²": {"150 K": "under 1e-24", "450 K": 2.1e-22}, "its_activation_energy_near_300_K_eV": 0.24}}, "hole_capture": {"reaction": "Al_Hf–F_i(-2) + h⁺ → Al_Hf–F_i(-1)", "centre": "attractive", "energy_released_eV": {"HSE06": 1.83, "DD-r²SCAN": 2.29, "HISS": 2.33, "r²SCAN": 1.13}, "barrier_rests_on_an_extended_curve_in": "HSE06, DD-r²SCAN and r²SCAN", "barrier_on_the_curves_eV": {"HSE06": 0.04, "r²SCAN": 0.0}, "Marcus's_barrier_eV": {"HSE06": 0.01, "DD-r²SCAN": 0.06, "HISS": 0.05, "r²SCAN": 0.01}, "emitted_light_eV": {"HSE06": 0.41, "DD-r²SCAN": 0.79, "HISS": 0.72}, "its_width_at_0_K_eV": {"DD-r²SCAN": 0.53, "HISS": 0.56}, "absorbed_light_that_frees_the_carrier_eV": {"HSE06": 3.6, "DD-r²SCAN": 4.1, "HISS": 4.21, "r²SCAN": 2.7}, "doubts_on_the_cross_section": "An attractive centre often captures much faster through its hydrogen-like states.", "direct_multiphonon_cross_section_at_300_K_cm²": {"HSE06": 3.8e-15, "DD-r²SCAN": 3.3e-16, "HISS": 6.5e-16, "r²SCAN": 1e-14}, "its_range_among_the_hybrids_in_decades": 1.1, "in_HSE06": {"coupling_eV_per_u½Å": 0.0028, "coupling_taken_at": "Al_Hf–F_i(-1)", "Sommerfeld_factor_at_300_K": 30.0, "coefficient_at_300_K_cm³_per_s": 2.5e-08, "cross_section_cm²": {"150 K": 5.8e-15, "450 K": 3e-15}, "its_activation_energy_near_300_K_eV": -0.01}}, "agreement_between_methods": {"the_level_lies": {"in the gap's lower half": "HSE06, DD-r²SCAN, HISS and r²SCAN"}, "the_lower_barrier_on_the_curves_is": {"the hole's": "HSE06, DD-r²SCAN, HISS and r²SCAN"}, "the_electron's_capture_is": {"inverted": "HSE06, DD-r²SCAN, HISS and r²SCAN"}, "the_hole's_capture_is": {"inverted": "HSE06, DD-r²SCAN and HISS", "not inverted": "r²SCAN"}, "range_of_λ_among_the_hybrids_as_percent_of_its_mean": 9}, "atoms_in_HSE06": {"orbital_that_takes_the_carrier": "By Löwdin's projections at x = 0.5 and one k-point, which can make like atoms differ, it has 52% on O1 (mostly p) and 29% on O6 (mostly p), and 2% on the half of the atoms that is furthest from the defect.", "bonds_and_near_distances_that_change_most_Å_from_-1_to_-2": ["O1–O6 2.07 → 2.41", "Hf1–O1 2.242 → 2.028", "Hf1–O11 2.200 → 2.361", "Hf4–F1 2.656 → 2.499", "O12–Hf3 2.312 → 2.443", "Hf2–O1 2.197 → 2.085", "Hf1–O8 2.359 → 2.448"], "columns": "atom | place at x = 0, in Å from the defect's middle | move to x = 1, in Å | moments at x = 0 and 1, in μB | Bader charges likewise", "nearest_atoms": ["O1 | -0.23 -0.41 1.67 | -0.03 -0.01 -0.21 | 0.58 0.00 | -0.97 -1.34", "F1 | 0.69 0.90 -0.08 | 0.04 0.12 -0.09 | 0.00 0.00 | -0.81 -0.82", "Al1 | -0.58 -0.54 -1.90 | -0.01 -0.01 -0.01 | 0.00 0.00 | 2.58 2.58", "O2 | 0.54 0.78 -2.49 | -0.01 -0.02 -0.03 | 0.00 0.00 | -1.46 -1.46", "Hf1 | 1.67 -0.95 0.62 | -0.14 0.03 0.03 | 0.01 0.00 | 2.80 2.78", "O3 | 0.88 -1.51 -1.22 | -0.01 0.01 -0.01 | 0.00 0.00 | -1.47 -1.48", "O4 | -1.26 -1.94 -2.95 | 0.00 0.00 -0.01 | 0.00 0.00 | -1.51 -1.51", "O5 | -1.82 0.36 -0.71 | -0.02 -0.01 -0.04 | 0.00 0.00 | -1.52 -1.52", "Hf2 | -0.99 1.56 1.03 | 0.05 -0.04 0.04 | 0.00 0.00 | 2.79 2.77", "O6 | -0.37 1.12 3.06 | -0.07 0.12 0.12 | 0.33 0.00 | -1.15 -1.34", "O7 | -1.77 0.49 -3.31 | -0.01 0.00 -0.02 | 0.00 0.00 | -1.45 -1.45", "Hf3 | -1.41 -0.62 3.54 | 0.07 0.07 -0.07 | 0.00 0.00 | 2.77 2.76", "O8 | 3.02 0.53 -0.64 | 0.01 0.00 0.00 | 0.00 0.00 | -1.39 -1.39", "O9 | 0.62 2.81 1.44 | 0.01 0.00 0.02 | 0.00 0.00 | -1.35 -1.35", "O10 | 0.72 -2.66 1.25 | 0.05 -0.08 -0.01 | 0.03 0.00 | -1.34 -1.35", "Hf4 | 2.18 1.94 -2.02 | -0.02 -0.02 0.01 | 0.00 0.00 | 2.79 2.79", "O11 | 3.28 -2.09 -0.37 | 0.02 -0.02 -0.02 | 0.00 0.00 | -1.42 -1.42", "O12 | -2.58 -2.14 4.83 | -0.01 -0.01 0.00 | 0.00 0.00 | -1.41 -1.41", "O13 | 0.25 3.52 3.97 | 0.05 0.10 -0.01 | 0.02 0.00 | -1.34 -1.35"]}, "curves_in_HSE06": {"columns": "x | Q in u½Å | the cell's energy in eV above its own minimum, of Al_Hf–F_i(-1) | of Al_Hf–F_i(-2). Brackets mark a point that the curve leaves out, as one charge's electrons are changing their state there or before it, and a dash one that wasn't obtained.", "points": ["-1.31 | -4.64 | 2.613 | (7.465)", "-0.99 | -3.49 | 1.418 | (5.888)", "-0.66 | -2.35 | 0.616 | 4.171", "-0.34 | -1.19 | 0.151 | 2.669", "0.00 | 0.00 | 0.000 | 1.480", "0.25 | 0.88 | 0.078 | 0.828", "0.50 | 1.77 | 0.305 | 0.366", "0.75 | 2.65 | 0.666 | 0.091", "1.00 | 3.53 | 1.139 | 0.000", "1.31 | 4.63 | (1.653) | 0.141", "1.64 | 5.79 | – | 0.603", "1.97 | 6.96 | – | 1.406", "2.31 | 8.17 | – | 2.608"]}, "host_crystal": {"primitive_cell_Å": ["5.1136 0.0000 -0.0068", "0.0000 5.1816 0.0000", "-0.8647 0.0000 5.2237"], "supercell_matrix": [[-1, 2, -1], [1, 2, 1], [2, -1, -1]], "nearest_image_Å": 12.4, "means_over_directions_in_r²SCAN": {"optical_permittivity": 4.55, "static_permittivity": 17.6, "mean_longitudinal_optical_phonon_meV": 83}, "masses_of_one_band_and_valley_in_HSE06": {"electron": {"density_of_states": 1.6, "harmonic_mean": 1.3}, "hole": {"density_of_states": 3.1, "harmonic_mean": 2.7}}}, "notes_on_the_results": {"notes_with_values_in_HSE06_unless_they_name_another_method": ["Al_Hf–F_i(-1) is never the lowest charge (a negative U), by at least 0.27 eV: 0 and -2 are equal at 2.10 eV from the valence band's edge."]}, "run_times": ["HSE06 relaxation and search for lower electronic states in our DFT code, 3 runs (145 atoms): 32 to 37 s each on one H100.", "HSE06 in our DFT code: both charges' relaxations, the points of both curves, and the searches for lower electronic states (145 atoms): 236 s on one H100.", "HSE06 relaxation of the perfect supercell, and band edges in the primitive cell, in our DFT code (144 atoms): 19 s on one H200.", "HSE06 electron–phonon couplings with the band edges in our DFT code (145 atoms): 170 s on one H100.", "DD-r²SCAN in our DFT code: both charges' relaxations, the points of both curves, and the searches for lower electronic states (145 atoms): 300 s on one H100.", "DD-r²SCAN relaxation of the perfect supercell, and band edges in the primitive cell, in our DFT code (144 atoms): 26 s on one H200.", "HISS in our DFT code: both charges' relaxations, the points of both curves, and the searches for lower electronic states (145 atoms): 288 s on one H100.", "HISS relaxation of the perfect supercell, and band edges in the primitive cell, in our DFT code (144 atoms): 49 s on one H200.", "r²SCAN in our DFT code: both charges' relaxations, the points of both curves, and the searches for lower electronic states (145 atoms): 1,328 s on 32 vCPUs (Intel Xeon 6975P-C).", "r²SCAN relaxation of the perfect supercell, and band edges in the primitive cell, in our DFT code (144 atoms): 21 s on 32 vCPUs (AMD EPYC)."]}